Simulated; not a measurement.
{"formula": "Ba3Al2Bi4", "space_group": "C2/c", "property": "relaxed structure and formation energy", "method": {"name": "r²SCAN+rVV10", "program": "dft"}, "notes": ["The values with spin–orbit coupling rest on a further run, with no atom moved. All the others leave it out. In our tests on four compounds of Pb, formation energies lay 0.12 eV per atom below measured enthalpies on average without the coupling, and 0.03 below with it.", "The hull is built from a list of measured and predicted phases of these elements, in the same method. Most of those were relaxed by a learned potential and then loosely by DFT, which in a few left the potential's cell as it was.", "Without spin–orbit coupling, which lowers free atoms of Tl, Pb, Bi and Po, the cohesive energy is too high.", "A label such as Ba1 counts that element's sites, in the structure's order.", "The formation energy is relative to bcc Ba, fcc Al and rhombohedral Bi.", "Our list of phases has no other structure of this formula, so none was compared.", "Its two gaps alone don't show whether spin–orbit coupling has inverted the bands.", "Without spin–orbit coupling, the gap in r²SCAN+rVV10 of a compound of Pb, Bi or Po can be far wider than the real one, as it is in PbTe and Bi₂Te₃.", "With spin–orbit coupling a gap in r²SCAN+rVV10 is usually too narrow, unless the bands are inverted, so it needn't be nearer the real one than the gap without."], "caution": "Some of these results are doubtful; see the notes after them.", "structure": {"cell": {"a": 15.232, "b": 11.763, "c": 7.589, "beta": 90.78}, "sites": [["Ba", "4e", 0, 0.0995, 0.25], ["Ba", "8f", 0.125, 0.3744, 0.5438], ["Al", "8f", 0.2057, 0.1227, 0.9296], ["Bi", "8f", 0.1155, 0.3228, 0.029], ["Bi", "8f", 0.1589, 0.0838, 0.5816]], "relaxed_in": "r²SCAN+rVV10", "before_relaxation": {"source": "a guess, made by putting other elements into a known structure and scaling its cell", "space_group": "C2/c", "cell": {"a": 15.293, "b": 11.853, "c": 7.734, "beta": 90.32}, "sites": [["Ba", "4e", 0, 0.0991, 0.25], ["Ba", "8f", 0.123, 0.3708, 0.5453], ["Al", "8f", 0.2036, 0.1223, 0.9153], ["Bi", "8f", 0.1175, 0.3247, 0.0263], ["Bi", "8f", 0.1585, 0.0843, 0.5696]]}}, "values": {"formation_energy_eV_per_atom": -0.763, "energy_above_hull_meV_per_atom": 30, "cohesive_energy_eV_per_atom": 3.47, "band_gap_eV": 0.68, "gap_is_direct": true, "least_direct_gap_eV": 0.68, "density_g_per_cm3": 6.36, "volume_Å3_per_atom": 37.77, "magnetic_order": "none", "formation_energy_with_spin_orbit_eV_per_atom": -0.741, "band_gap_with_spin_orbit_eV": 0.27, "least_direct_gap_with_spin_orbit_eV": 0.27, "dimensions_of_bonding": 3, "is_polar": false, "nearest_neighbours_Å": {"Al–Bi": 2.76, "Ba–Bi": 3.47}, "neighbours": {"Ba1": "6 Bi (2 at 3.47, 2 at 3.50 and 2 at 3.59 Å) and 2 Al at 4.00 Å", "Ba2": "6 Bi at 3.47 to 3.95 Å and 1 Al at 3.90 Å", "Al": "4 Bi at 2.76 to 2.83 Å, 1 Al at 3.45 Å and 2 Ba at 3.90 and 4.00 Å", "Bi1": "2 Al at 2.81 and 2.83 Å (75° apart) and 5 Ba at 3.57 to 3.95 Å", "Bi2": "2 Al at 2.76 and 2.79 Å (118° apart) and 4 Ba (3 at 3.47 and 1 at 3.50 Å)"}, "lowest_mixture_of_other_formulas": [{"formula": "Ba7Al4Bi9", "space_group": "Pmmn", "share_of_atoms": 0.889, "formation_energy_eV_per_atom": -0.831, "structure_is_by_analogy": true}, {"formula": "BaBi2", "space_group": "P2_1/m", "share_of_atoms": 0.067, "formation_energy_eV_per_atom": -0.817, "structure_is_by_analogy": true}, {"formula": "Al", "share_of_atoms": 0.044}], "energy_above_that_mixture_meV_per_atom": 30}, "notes_on_the_results": {"notes": ["DFT reaches this structure both by itself and after a learned potential has taken the relaxation's first steps. No distortion of lower symmetry was looked for, except any that an order of spins or orbitals brings, so the crystal may be unstable against one.", "With a gap as narrow as this crystal's, r²SCAN+rVV10 can put the wrong valley lowest, as it does in Ge.", "No moments survive from a start with parallel spins.", "The band gap is direct, at Γ."], "on_the_method": {"known_error": "On compounds with a large volume per atom in our tests, it missed measured formation enthalpies by 0.06 eV per atom and volumes by 1.7% on average. Its competing phases and elements may have used any of our builds. Put on one zero, their energies agreed within 0.13 meV per atom in nine of ten, but about one magnetic run in fifty ended in another state."}}, "run_times": {"relaxation_and_ground_state": ["The learned potential PET-MAD, first guess at the structure, which DFT may not use (18 atoms): 10 s on 4 vCPUs (Intel Xeon).", "r²SCAN+rVV10 single point, 2 runs (18 atoms, spin-polarised): 11 s (18 k-points) and 11 s (16 k-points) on 16 vCPUs (AMD EPYC).", "r²SCAN+rVV10 single point (18 atoms, 24 k-points): 20 s on 4 vCPUs (AMD EPYC).", "r²SCAN+rVV10 relaxation, 3 runs (18 atoms): from 10 s (72 k-points, 2 steps) to 25 s (30 k-points, 9 steps) on 16 vCPUs (AMD EPYC), summing to 47 s.", "r²SCAN+rVV10 single point with band energies, 2 runs (18 atoms, 32 k-points): 10 s (bands at 11 k-points) and 28 s (bands at 80 k-points) on 16 vCPUs (AMD EPYC).", "r²SCAN+rVV10+SOC single point with band energies, 2 runs (18 atoms, 24 k-points): 27 s (bands at 10 k-points) and 32 s (with a search for the band edges over many further k-points) on 16 vCPUs (AMD EPYC).", "Together these used 46 vCPU-minutes."]}}